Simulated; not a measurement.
{"material": "NiAl(110) on Al-ended LiAlO₂(101) (γ-LiAlO₂ structure)", "family": "metal films on oxides and halides", "design": {"metal": "NiAl(110)", "substrate": "LiAlO2(101):Al"}, "interface": "NiAl(110) on Al-ended LiAlO₂(101) (γ-LiAlO₂ structure)", "metal_structure": "caesium chloride", "model": "A clean film on a clean face, at 0 K. It is strained to a common cell with at least six of its atoms to a layer, and never to a smaller one or a multiple of that, even where the two lattices match, so it usually meets the face at many different sites. The work of adhesion is the work to part them, or twice the metal's surface energy if that is less. The contact angle follows from it by the Young–Dupré equation.", "method": "r²SCAN+rVV10 with PAW at 450 eV, in the DFT code. The learned potential PET-MAD searched for the face's reconstruction and the film's placing, and DFT relaxed the lowest that it found, with the ceramic's lower half held and the film's outer layers rigid. There is no dipole correction. Each material's crystal and surface energy, and an insulator's band edges, were calculated once beforehand, and aren't among this design's timed runs.", "check_against_measurements": {"summary": "The work of adhesion was compared with published wetting, mostly read at second hand (Harding 1970, Ogino 1973, Li 1992, Gladkikh 2015, and others). Nearly all is of liquid drops, whose works were divided by 0.78, the median ratio of the liquids' measured tensions to the calculated surface energies. On 46 pairs, changes were 0.73 J/m² off, against 0.84 for predicting none, but changes of substrate alone were no better than predicting none, and Fe, Co and Ni on silica came out about 1 J/m² too low. So the least change is supported only for a change of metal. A single contact angle, fitted to all pairs, does better, at 0.60. Pairs that reacted in the laboratory were left out, though some are allowed here, such as Ti on MgO. The angle was not scored, and the height and the barrier are unchecked. Three pairs that were found later, on Y₂O₃ and BaTiO₃, were missed by 0.4 to 0.6 J/m², and leave those figures nearly as they are. Only 16 of the listed crystals were compared, so the rest are unchecked, as are films of Sb, Bi and compounds.", "properties": {"work of adhesion": {"bar": "missed, with an error in a change of 0.73 J/m² where at most 0.45 was allowed, and 73% of signs right where 80% were needed", "least_change_taken_as_resolved": "0.8 J/m²"}}, "failed": {"a work of adhesion's change between two substrates": "an error in a change of 0.68 J/m², against a bar of 0.45 and 0.60 for predicting no change"}}, "warnings": ["This face's ending names its highest atoms, or an ionic crystal's highest cation, which needn't make up its whole outer plane.", "The film is perfectly ordered, and none of its elements is let gather at a face. Its contact angle is only formal."], "work_of_adhesion_J_per_m2": 1.4, "work_to_part_J_per_m2": 1.4, "work_to_part_before_sides_relax_J_per_m2": 2.76, "work_to_part_by_PET_MAD_J_per_m2": 1.1, "given_back_as_sides_relax_J_per_m2": {"film": 0.33, "ceramic": 1.02}, "contact_angle_degrees": 107, "metal_surface_energy_J_per_m2": 2.0, "ceramic_surface_energy_mean_of_both_faces_J_per_m2": 1.73, "first_layer_above_highest_ceramic_atom_angstrom": 1.67, "first_layer_to_nearest_ceramic_atom": {"Al–O": {"least_angstrom": 1.82, "mean_angstrom": 2.41, "film_atoms": 11, "film_atoms_near_the_least": 7, "near_means_within_angstrom": 0.35}, "Al–Al": {"least_angstrom": 2.51, "mean_angstrom": 2.81, "film_atoms": 11, "film_atoms_near_the_least": 7, "near_means_within_angstrom": 0.35}, "Al–Li": {"least_angstrom": 3.63, "mean_angstrom": 4.37, "film_atoms": 11, "film_atoms_near_the_least": 2, "near_means_within_angstrom": 0.35}, "Ni–O": {"least_angstrom": 2.11, "mean_angstrom": 2.85, "film_atoms": 11, "film_atoms_near_the_least": 2, "near_means_within_angstrom": 0.35}, "Ni–Al": {"least_angstrom": 2.33, "mean_angstrom": 2.79, "film_atoms": 11, "film_atoms_near_the_least": 6, "near_means_within_angstrom": 0.35}, "Ni–Li": {"least_angstrom": 4.13, "mean_angstrom": 4.69, "film_atoms": 11, "film_atoms_near_the_least": 4, "near_means_within_angstrom": 0.35}}, "in_the_top_angstrom_of_a_cell_of_the_bare_face": "3 O and 1 Al", "area_angstrom2": 124.7, "film_principal_strains": [0.0444, -0.06], "angle_as_laid_between_film_shortest_in_plane_bond_and_face_shortest_repeat_degrees": 27.6, "k_mesh": [3, 2, 1], "electron_barrier_with_HSE06_edges_eV": 2.81, "ceramic_HSE06_gap_on_its_mesh_eV": 6.59, "barrier_range_over_the_middle_atoms_eV": 0.55, "barrier_definition": "The bulk's HSE06 conduction edge, lined up on the electrostatic potential at the slab's middle atoms, less the slab's r²SCAN+rVV10 Fermi level. The range is the span of those atoms' line-ups. That span is between single sites of a thin, relaxed slab, and isn't the mean's error. In 173 test designs the innermost atoms alone moved the mean by at most about 0.25 eV.", "bulk_HSE06_and_r2SCAN_edges_seconds_on_16_CPUs": 29, "crystals": ["LiAlO₂ is indexed in P41212, with a = 5.143 Å, c = 6.233 Å, as DFT relaxed it. It started from the Crystallography Open Database's entry 4002659, which PET-MAD relaxed first.", "NiAl is indexed in Pm-3m, with a = 2.857 Å, as DFT relaxed it. It started from the Crystallography Open Database's entry 9008802, which PET-MAD relaxed first."], "structure_relaxed_by_PET_MAD": {"cell_angstrom": [[8.081, -5.143, 0.0], [8.081, 10.285, 0.0], [0.0, 0.0, 30.544]], "elements": ["O", "O", "O", "Al", "Al", "Al", "O", "O", "O", "O", "O", "O", "Al", "Al", "Al", "Al", "Al", "Al", "O", "O", "O", "O", "O", "O", "Al", "Al", "Al", "O", "O", "O", "Li", "Li", "Li", "O", "O", "O", "Li", "Li", "Li", "Li", "Li", "Li", "O", "O", "O", "Li", "Li", "Li", "O", "O", "O", "Al", "Al", "Al", "O", "O", "O", "O", "O", "O", "Al", "Al", "Al", "Al", "Al", "Al", "O", "O", "O", "O", "O", "O", "Al", "Al", "Al", "O", "O", "O", "Li", "Li", "Li", "O", "O", "O", "Li", "Li", "Li", "Li", "Li", "Li", "O", "O", "O", "Li", "Li", "Li", "O", "O", "O", "Al", "Al", "Al", "O", "O", "O", "O", "O", "O", "Al", "Al", "Al", "Al", "Al", "Al", "O", "O", "O", "O", "O", "O", "Al", "Al", "Al", "O", "O", "O", "Li", "Li", "Li", "O", "O", "O", "Li", "Li", "Li", "Li", "Li", "Li", "O", "O", "O", "Li", "Li", "Li", "Al", "Al", "Al", "Al", "Al", "Al", "Al", "Al", "Al", "Al", "Al", "Ni", "Ni", "Ni", "Ni", "Ni", "Ni", "Ni", "Ni", "Ni", "Ni", "Ni", "Al", "Al", "Al", "Al", "Al", "Al", "Al", "Al", "Al", "Al", "Al", "Ni", "Ni", "Ni", "Ni", "Ni", "Ni", "Ni", "Ni", "Ni", "Ni", "Ni", "Al", "Al", "Al", "Al", "Al", "Al", "Al", "Al", "Al", "Al", "Al", "Ni", "Ni", "Ni", "Ni", "Ni", "Ni", "Ni", "Ni", "Ni", "Ni", "Ni", "Al", "Al", "Al", "Al", "Al", "Al", "Al", "Al", "Al", "Al", "Al", "Ni", "Ni", "Ni", "Ni", "Ni", "Ni", "Ni", "Ni", "Ni", "Ni", "Ni"], "positions_angstrom": [[3.386, 4.255, 17.216], [11.046, 3.569, 17.156], [3.045, -1.258, 17.133], [9.716, -0.67, 16.889], [9.348, 3.99, 16.837], [1.316, -0.869, 16.984], [1.508, 0.914, 16.703], [9.52, 1.028, 16.715], [9.377, 5.771, 16.876], [5.861, 4.119, 16.409], [13.799, 4.468, 16.67], [5.712, -0.873, 16.358], [5.797, 0.868, 16.435], [6.047, 5.973, 16.57], [14.086, 6.257, 16.481], [4.297, 3.452, 15.887], [12.432, 3.441, 16.053], [4.24, -1.671, 15.891], [4.418, 1.74, 15.817], [12.79, 1.738, 15.919], [12.609, 6.911, 15.864], [8.963, -1.608, 15.621], [8.752, 3.42, 15.345], [8.778, 8.506, 15.636], [8.849, -3.354, 15.374], [8.73, 1.661, 15.301], [8.824, 6.734, 15.47], [7.09, 1.091, 15.211], [7.202, 6.145, 15.232], [7.216, -3.971, 15.201], [7.144, 4.207, 14.85], [7.172, 9.385, 14.977], [7.141, -0.933, 15.01], [3.716, 4.123, 14.403], [11.862, 4.037, 14.495], [3.637, -1.088, 14.361], [3.469, 0.922, 14.404], [11.648, 1.005, 14.488], [11.63, 6.06, 14.48], [10.041, -1.57, 13.866], [10.057, 3.485, 13.875], [9.964, 8.615, 13.929], [1.718, 1.558, 13.919], [9.809, 1.428, 13.929], [9.811, 6.566, 14.015], [6.318, 1.618, 13.47], [6.356, 6.777, 13.545], [6.339, -3.509, 13.471], [6.331, 3.655, 13.242], [14.452, 3.68, 13.307], [6.34, -1.481, 13.278], [4.721, 4.276, 12.957], [12.814, 4.243, 13.018], [4.71, -0.896, 12.972], [4.701, 0.855, 12.784], [12.811, 0.882, 12.786], [12.776, 5.995, 12.8], [9.033, -0.87, 12.417], [9.05, 4.274, 12.424], [9.039, 9.438, 12.459], [1.155, 0.908, 12.386], [9.235, 0.88, 12.371], [9.255, 6.029, 12.418], [7.558, 3.462, 11.984], [7.556, 8.615, 12.001], [7.539, -1.679, 11.99], [7.746, 1.708, 11.971], [7.769, 6.863, 11.998], [7.735, -3.434, 11.966], [3.991, 3.431, 11.61], [12.082, 3.424, 11.648], [4.009, -1.717, 11.594], [4.003, 1.671, 11.402], [12.084, 1.671, 11.402], [12.084, 6.813, 11.402], [2.381, 1.067, 11.124], [10.462, 1.067, 11.124], [10.462, 6.21, 11.124], [10.429, -0.959, 10.96], [10.429, 4.184, 10.96], [2.348, -0.959, 10.96], [6.989, 4.062, 10.438], [15.07, 4.062, 10.438], [6.989, -1.081, 10.438], [6.842, 0.983, 10.406], [6.842, 6.126, 10.406], [6.842, -4.16, 10.406], [5.18, 3.541, 9.969], [13.261, 3.541, 9.969], [5.18, -1.602, 9.969], [5.033, 1.492, 9.987], [13.114, 1.492, 9.987], [13.114, 6.635, 9.987], [1.597, 1.633, 9.478], [9.677, 1.633, 9.478], [9.677, 6.775, 9.478], [9.645, -1.52, 9.306], [9.645, 3.623, 9.306], [9.645, 8.765, 9.306], [8.032, 4.252, 9.026], [8.032, 9.395, 9.026], [8.032, -0.891, 9.026], [8.052, 0.87, 8.824], [8.052, 6.012, 8.824], [8.052, -4.273, 8.824], [4.24, 4.291, 8.418], [12.321, 4.291, 8.418], [4.24, -0.852, 8.418], [4.511, 0.915, 8.41], [12.592, 0.915, 8.41], [12.592, 6.058, 8.41], [2.741, 3.452, 7.976], [10.822, 3.452, 7.976], [2.741, -1.69, 7.976], [3.009, 1.705, 7.983], [11.09, 1.705, 7.983], [11.09, 6.848, 7.983], [7.33, 3.477, 7.586], [7.33, 8.62, 7.586], [7.33, -1.665, 7.586], [7.399, 1.695, 7.369], [7.399, 6.838, 7.369], [7.399, -3.447, 7.369], [5.776, 1.044, 7.212], [5.776, 6.187, 7.212], [13.856, 6.187, 7.212], [5.678, 4.245, 7.146], [13.758, 4.245, 7.146], [5.678, -0.898, 7.146], [10.137, -1.148, 6.477], [10.137, 3.995, 6.477], [2.056, -1.148, 6.477], [2.047, 0.66, 6.793], [10.128, 0.66, 6.793], [10.128, 5.803, 6.793], [9.584, -2.562, 5.5], [9.584, 2.581, 5.5], [9.584, 7.724, 5.5], [8.494, -3.87, 6.081], [8.494, 1.273, 6.081], [8.494, 6.416, 6.081], [8.352, 9.696, 6.254], [8.352, -0.589, 6.254], [8.352, 4.554, 6.254], [25.276, 10.698, 18.8], [20.878, 2.031, 18.989], [19.638, 4.524, 18.794], [23.195, 6.333, 18.962], [26.889, 8.062, 18.856], [30.314, 9.834, 18.617], [24.443, 3.819, 19.018], [28.209, 5.541, 18.754], [23.764, 12.823, 18.928], [25.738, 1.482, 18.473], [22.264, 8.636, 18.165], [22.688, 10.753, 19.012], [26.381, 12.741, 19.167], [16.653, 4.58, 19.148], [20.785, 6.676, 18.943], [24.449, 8.479, 19.002], [27.826, 10.284, 19.128], [22.045, 4.178, 18.919], [25.628, 6.004, 18.945], [29.35, 7.677, 19.113], [23.24, 1.708, 18.895], [26.891, 3.49, 19.009], [23.501, 9.548, 20.975], [27.14, 11.445, 21.019], [25.653, 13.797, 21.077], [21.302, 5.374, 20.935], [24.971, 7.196, 20.992], [28.603, 9.042, 20.976], [22.697, 2.996, 20.964], [26.391, 4.833, 20.959], [30.086, 6.7, 21.078], [24.127, 0.689, 21.01], [19.821, 7.656, 20.973], [24.554, 11.665, 20.979], [20.154, 3.295, 20.944], [18.648, 5.612, 20.719], [22.421, 7.477, 20.994], [26.071, 9.316, 20.93], [29.697, 11.152, 21.009], [23.841, 5.096, 21.002], [27.518, 6.9, 20.911], [31.126, 8.844, 20.989], [25.312, 2.721, 20.977], [20.92, 9.731, 20.845], [25.313, 10.481, 23.023], [20.905, 2.066, 23.023], [19.436, 4.403, 23.023], [23.109, 6.273, 23.023], [26.782, 8.143, 23.023], [30.455, 10.014, 23.023], [24.578, 3.936, 23.023], [28.251, 5.806, 23.023], [23.844, 12.819, 23.023], [26.048, 1.598, 23.023], [21.64, 8.611, 23.023], [22.742, 10.715, 23.023], [26.415, 12.585, 23.023], [16.865, 4.637, 23.023], [20.538, 6.507, 23.023], [24.211, 8.377, 23.023], [27.884, 10.247, 23.023], [22.007, 4.17, 23.023], [25.68, 6.04, 23.023], [29.353, 7.91, 23.023], [23.476, 1.832, 23.023], [27.149, 3.702, 23.023], [23.476, 9.546, 25.044], [27.149, 11.416, 25.044], [25.68, 13.754, 25.044], [21.272, 5.338, 25.044], [24.946, 7.208, 25.044], [28.619, 9.078, 25.044], [22.742, 3.001, 25.044], [26.415, 4.871, 25.044], [30.088, 6.741, 25.044], [24.211, 0.663, 25.044], [19.803, 7.676, 25.044], [24.578, 11.65, 25.044], [20.171, 3.234, 25.044], [18.701, 5.572, 25.044], [22.374, 7.442, 25.044], [26.048, 9.312, 25.044], [29.721, 11.182, 25.044], [23.844, 5.105, 25.044], [27.517, 6.975, 25.044], [31.19, 8.845, 25.044], [25.313, 2.767, 25.044], [20.905, 9.78, 25.044]]}, "structure_relaxed_by_DFT": {"cell_angstrom": [[8.081, -5.143, 0.0], [8.081, 10.285, 0.0], [0.0, 0.0, 30.544]], "elements": ["O", "O", "O", "Al", "Al", "Al", "O", "O", "O", "O", "O", "O", "Al", "Al", "Al", "Al", "Al", "Al", "O", "O", "O", "O", "O", "O", "Al", "Al", "Al", "O", "O", "O", "Li", "Li", "Li", "O", "O", "O", "Li", "Li", "Li", "Li", "Li", "Li", "O", "O", "O", "Li", "Li", "Li", "O", "O", "O", "Al", "Al", "Al", "O", "O", "O", "O", "O", "O", "Al", "Al", "Al", "Al", "Al", "Al", "O", "O", "O", "O", "O", "O", "Al", "Al", "Al", "O", "O", "O", "Li", "Li", "Li", "O", "O", "O", "Li", "Li", "Li", "Li", "Li", "Li", "O", "O", "O", "Li", "Li", "Li", "O", "O", "O", "Al", "Al", "Al", "O", "O", "O", "O", "O", "O", "Al", "Al", "Al", "Al", "Al", "Al", "O", "O", "O", "O", "O", "O", "Al", "Al", "Al", "O", "O", "O", "Li", "Li", "Li", "O", "O", "O", "Li", "Li", "Li", "Li", "Li", "Li", "O", "O", "O", "Li", "Li", "Li", "Al", "Al", "Al", "Al", "Al", "Al", "Al", "Al", "Al", "Al", "Al", "Ni", "Ni", "Ni", "Ni", "Ni", "Ni", "Ni", "Ni", "Ni", "Ni", "Ni", "Al", "Al", "Al", "Al", "Al", "Al", "Al", "Al", "Al", "Al", "Al", "Ni", "Ni", "Ni", "Ni", "Ni", "Ni", "Ni", "Ni", "Ni", "Ni", "Ni", "Al", "Al", "Al", "Al", "Al", "Al", "Al", "Al", "Al", "Al", "Al", "Ni", "Ni", "Ni", "Ni", "Ni", "Ni", "Ni", "Ni", "Ni", "Ni", "Ni", "Al", "Al", "Al", "Al", "Al", "Al", "Al", "Al", "Al", "Al", "Al", "Ni", "Ni", "Ni", "Ni", "Ni", "Ni", "Ni", "Ni", "Ni", "Ni", "Ni"], "positions_angstrom": [[3.382, 4.297, 17.21], [11.026, 3.567, 17.142], [3.063, -1.222, 17.113], [9.695, -0.692, 16.883], [9.318, 3.975, 16.834], [1.318, -0.873, 16.978], [1.501, 0.919, 16.7], [9.534, 1.006, 16.686], [9.372, 5.76, 16.867], [5.868, 4.132, 16.466], [13.782, 4.483, 16.681], [5.717, -0.864, 16.303], [5.813, 0.87, 16.414], [6.065, 5.998, 16.585], [14.1, 6.281, 16.486], [4.316, 3.474, 15.903], [12.423, 3.453, 16.054], [4.245, -1.662, 15.869], [4.43, 1.759, 15.829], [12.799, 1.754, 15.922], [12.623, 6.92, 15.836], [8.985, -1.614, 15.582], [8.747, 3.41, 15.332], [8.795, 8.504, 15.618], [8.856, -3.36, 15.356], [8.74, 1.654, 15.285], [8.829, 6.729, 15.463], [7.098, 1.087, 15.184], [7.206, 6.14, 15.227], [7.226, -3.986, 15.189], [7.136, 4.206, 14.863], [7.183, 9.394, 14.967], [7.14, -0.93, 14.983], [3.733, 4.134, 14.415], [11.862, 4.044, 14.495], [3.629, -1.078, 14.348], [3.482, 0.932, 14.41], [11.657, 1.012, 14.492], [11.636, 6.063, 14.472], [10.054, -1.572, 13.864], [10.055, 3.486, 13.873], [9.961, 8.613, 13.924], [1.732, 1.549, 13.91], [9.824, 1.43, 13.916], [9.818, 6.563, 14.009], [6.322, 1.625, 13.462], [6.353, 6.781, 13.55], [6.333, -3.507, 13.475], [6.334, 3.657, 13.246], [14.451, 3.679, 13.306], [6.336, -1.486, 13.271], [4.725, 4.28, 12.959], [12.814, 4.245, 13.016], [4.708, -0.892, 12.965], [4.705, 0.861, 12.786], [12.812, 0.886, 12.788], [12.775, 5.996, 12.8], [9.036, -0.873, 12.411], [9.056, 4.272, 12.416], [9.04, 9.434, 12.452], [1.156, 0.904, 12.383], [9.236, 0.878, 12.368], [9.255, 6.027, 12.416], [7.56, 3.464, 11.985], [7.554, 8.613, 12.0], [7.54, -1.682, 11.989], [7.745, 1.708, 11.97], [7.766, 6.86, 12.002], [7.735, -3.438, 11.967], [3.992, 3.433, 11.614], [12.083, 3.426, 11.645], [4.009, -1.714, 11.588], [4.003, 1.671, 11.402], [12.084, 1.671, 11.402], [12.084, 6.813, 11.402], [2.381, 1.067, 11.124], [10.462, 1.067, 11.124], [10.462, 6.21, 11.124], [10.429, -0.959, 10.96], [10.429, 4.184, 10.96], [2.348, -0.959, 10.96], [6.989, 4.062, 10.438], [15.07, 4.062, 10.438], [6.989, -1.081, 10.438], [6.842, 0.983, 10.406], [6.842, 6.126, 10.406], [6.842, -4.16, 10.406], [5.18, 3.541, 9.969], [13.261, 3.541, 9.969], [5.18, -1.602, 9.969], [5.033, 1.492, 9.987], [13.114, 1.492, 9.987], [13.114, 6.635, 9.987], [1.597, 1.633, 9.478], [9.677, 1.633, 9.478], [9.677, 6.775, 9.478], [9.645, -1.52, 9.306], [9.645, 3.623, 9.306], [9.645, 8.765, 9.306], [8.032, 4.252, 9.026], [8.032, 9.395, 9.026], [8.032, -0.891, 9.026], [8.052, 0.87, 8.824], [8.052, 6.012, 8.824], [8.052, -4.273, 8.824], [4.24, 4.291, 8.418], [12.321, 4.291, 8.418], [4.24, -0.852, 8.418], [4.511, 0.915, 8.41], [12.592, 0.915, 8.41], [12.592, 6.058, 8.41], [2.741, 3.452, 7.976], [10.822, 3.452, 7.976], [2.741, -1.69, 7.976], [3.009, 1.705, 7.983], [11.09, 1.705, 7.983], [11.09, 6.848, 7.983], [7.33, 3.477, 7.586], [7.33, 8.62, 7.586], [7.33, -1.665, 7.586], [7.399, 1.695, 7.369], [7.399, 6.838, 7.369], [7.399, -3.447, 7.369], [5.776, 1.044, 7.212], [5.776, 6.187, 7.212], [13.856, 6.187, 7.212], [5.678, 4.245, 7.146], [13.758, 4.245, 7.146], [5.678, -0.898, 7.146], [10.137, -1.148, 6.477], [10.137, 3.995, 6.477], [2.056, -1.148, 6.477], [2.047, 0.66, 6.793], [10.128, 0.66, 6.793], [10.128, 5.803, 6.793], [9.584, -2.562, 5.5], [9.584, 2.581, 5.5], [9.584, 7.724, 5.5], [8.494, -3.87, 6.081], [8.494, 1.273, 6.081], [8.494, 6.416, 6.081], [8.352, 9.696, 6.254], [8.352, -0.589, 6.254], [8.352, 4.554, 6.254], [25.269, 10.708, 18.762], [20.868, 2.031, 18.972], [19.63, 4.524, 18.777], [23.2, 6.331, 18.93], [26.899, 8.077, 18.837], [30.291, 9.824, 18.597], [24.434, 3.805, 18.996], [28.18, 5.528, 18.686], [23.776, 12.834, 18.878], [25.676, 1.477, 18.462], [22.223, 8.654, 18.259], [22.697, 10.794, 19.016], [26.378, 12.747, 19.155], [16.643, 4.571, 19.134], [20.782, 6.672, 18.977], [24.455, 8.471, 19.0], [27.791, 10.302, 19.105], [22.04, 4.181, 18.921], [25.626, 6.026, 18.913], [29.36, 7.652, 19.098], [23.214, 1.695, 18.887], [26.916, 3.45, 19.007], [23.518, 9.555, 20.943], [27.129, 11.452, 20.999], [25.657, 13.815, 21.054], [21.302, 5.373, 20.927], [24.992, 7.192, 20.96], [28.586, 9.03, 20.936], [22.691, 2.986, 20.943], [26.397, 4.823, 20.925], [30.071, 6.678, 21.067], [24.12, 0.687, 20.973], [19.815, 7.65, 20.978], [24.532, 11.682, 20.942], [20.141, 3.305, 20.912], [18.625, 5.635, 20.648], [22.441, 7.478, 20.961], [26.071, 9.328, 20.903], [29.69, 11.135, 20.986], [23.836, 5.093, 20.968], [27.538, 6.868, 20.845], [31.109, 8.83, 20.958], [25.307, 2.722, 20.958], [20.959, 9.689, 20.717], [25.314, 10.48, 22.993], [20.906, 2.065, 22.993], [19.437, 4.403, 22.993], [23.11, 6.273, 22.993], [26.783, 8.143, 22.993], [30.456, 10.013, 22.993], [24.579, 3.935, 22.993], [28.252, 5.805, 22.993], [23.844, 12.818, 22.993], [26.048, 1.598, 22.993], [21.64, 8.61, 22.993], [22.742, 10.714, 22.993], [26.415, 12.584, 22.993], [16.866, 4.636, 22.993], [20.538, 6.506, 22.993], [24.212, 8.377, 22.993], [27.885, 10.247, 22.993], [22.008, 4.169, 22.993], [25.681, 6.039, 22.993], [29.354, 7.909, 22.993], [23.477, 1.831, 22.993], [27.15, 3.701, 22.993], [23.477, 9.545, 25.013], [27.15, 11.415, 25.013], [25.681, 13.753, 25.013], [21.273, 5.338, 25.013], [24.946, 7.208, 25.013], [28.619, 9.078, 25.013], [22.742, 3.0, 25.013], [26.415, 4.87, 25.013], [30.088, 6.74, 25.013], [24.212, 0.662, 25.013], [19.804, 7.675, 25.013], [24.579, 11.649, 25.013], [20.171, 3.234, 25.013], [18.702, 5.572, 25.013], [22.375, 7.442, 25.013], [26.048, 9.312, 25.013], [29.721, 11.182, 25.013], [23.844, 5.104, 25.013], [27.517, 6.974, 25.013], [31.19, 8.844, 25.013], [25.314, 2.766, 25.013], [20.906, 9.779, 25.013]]}, "run_times": ["search of a film's placings with PET-MAD (232 atoms): 321 s on 16 vCPUs (AMD EPYC).", "r²SCAN+rVV10 relaxation of a slab, 5 runs (88 to 232 atoms): 101 to 797 s each on 16 vCPUs (AMD EPYC, Intel Xeon).", "r²SCAN+rVV10 levels of a slab (232 atoms): 124 s on 16 vCPUs (AMD EPYC)."]}